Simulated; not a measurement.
{"material": "amorphous Si₀.₆Ho₀.₄O₁.₈ on monolayer MoTe₂", "family": "amorphous insulators on monolayer channels", "design": {"channel": "MoTe2", "host": "Si", "guest": "Ho", "share": 0.4, "nitrogen": 0}, "what": "one periodic stack of amorphous Si₀.₆Ho₀.₄O₁.₈ and monolayer MoTe₂, with two interfaces", "formula": "Ho22Mo12H8O103Si33Te24", "method": "A stack is periodic, with one perfect trigonal prismatic sheet of 12 formula units between the two faces of a film of the insulator. The film was melted and quenched alone by the learned potential PET-MAD, with every mass set to 25 u, and four hydrogens on each face, which extra anions balance (two H₂O in an oxide). Restraints kept it within 21 Å, the anions apart, and each hydrogen on an anion near its face. That potential, with D3's dispersion, laid the sheet on the film and set the stack's height. Then r²SCAN+rVV10 relaxed its atoms for up to about eight steps at Γ, and r²SCAN at one other k-point lined up the sheet and the film's middle by the potentials at their atoms. The insulator's edges are medians over 6 cells of the glass alone, which PET-MAD quenched and r²SCAN relaxed. They are from PBE0 with 1/ε∞ of exact exchange, in one snapshot of PET-MAD's zero-point and 300 K vibrations. The sheet is cut from the 2H crystal, as r²SCAN+rVV10 relaxes that. Its edges are the free sheet's in HSE06, each moved as spin–orbit coupling moves r²SCAN's. The code is our DFT code, but for the crystal, the spin–orbit shifts and the glass's ε∞, which are VASP's.", "check_against_measurements": {"summary": "This method failed its check, against 20 barriers for holes by photoemission on MoS₂ and WS₂ of one or more layers. A change of insulator was 1.31 eV off (root mean square), where 0.5 was allowed and predicting no change gives 1.28. The values were 1.0 eV off, and the worst, one each of TiO₂ and ZnO, 2.5 eV. Three changes of channel on silica were 0.95 eV off, against 0.57. Six conduction edges by internal photoemission were from 0.4 eV too low to 1.4 eV too high. These figures are from before hydrogen was tethered to the anions in the melt. The channel's gap, which the barrier for electrons subtracts, is unchecked, as are the density, the permittivity and the bonds.", "properties": {}}, "known_limit": "Where our DFT code holds a lanthanide's 4f shell in the core, it uses pslibrary's PAW files with an added f projector. That projector was set by agreement with VASP, so a repeat in VASP isn't wholly independent.", "caveats": ["The barriers rest on the dipoles of the film's faces, which the potential and the assumed amount of hydrogen set, and the standard errors leave that out. The potential feels no long-range field, and nothing keeps a film unpolarised. So a stack's barriers are for the film's middle, between faces whose own can differ by 2 eV. An insulator that is grown on a sheet may meet it quite differently, and its screening of the sheet's gap isn't included.", "A stack has a gap if r²SCAN gives it over 0.3 eV at its one k-point. The others are averaged in, and the mean is unsound if they are the majority.", "The learned potential treated Ho as Y. DFT has Ho with its 4f shell in the core, so the edges leave out any 4f levels.", "By our own rule, a cell is partly crystallised if its cations' strongest Bragg peak is over half a perfect crystal's. Glassy ones have 0.15 to 0.4 of it, and some lie between.", "The hybrid's gaps of these glasses can miss those of real films by about 2 eV either way. Silica's is 9.9 eV against a measured 8.9 (Afanas'ev and Stesmans, 2000).", "The quick quench leaves defects in some films, such as molecules of water, or silicon with under four anions."], "against_photoemission": "This very pair wasn't compared. In the check's SiO₂ on multilayer MoTe₂, the insulator's conduction edge over the channel's valence edge is 0.28 eV below one group's measured value. This design may miss by another amount.", "this_stack": {"electron_barrier_ev": 2.85, "hole_barrier_ev": 3.491, "r2scan_gap_at_one_k_point_ev": 1.492}, "mean_of_all_stacks": {"electron_barrier_ev": 2.459, "hole_barrier_ev": 3.882, "percent_with_a_gap": 93.75}, "partly_crystallised": false, "strongest_bragg_peak_of_the_cations": 0.161, "closest_pair_across_without_hydrogen": {"atoms": "Te–O", "angstrom": 3.05}, "hydrogens_on_no_anion": 0, "oxygens_with_two_or_more_hydrogens": 1, "silicons_with_under_four_anions": 0, "quench_ps": 14.4, "structure_from_learned_potential": {"lattice_angstrom": [[12.271, 0.0, 0.0], [-6.135, 10.627, 0.0], [0.0, 0.0, 26.59]], "sites_fractional": [["Mo", 0.1684, 0.6715, 0.0542], ["Te", 0.8368, 0.3387, 0.9841], ["Te", 0.8359, 0.3378, 0.12], ["Mo", 0.3376, 0.01, 0.0552], ["Te", 0.0044, 0.6717, 0.9849], ["Te", 0.0014, 0.6716, 0.1208], ["Mo", 0.1697, 0.1736, 0.0529], ["Te", 0.8377, 0.8364, 0.9833], ["Te", 0.8357, 0.8388, 0.1191], ["Mo", 0.3374, 0.5065, 0.0531], ["Te", 0.0054, 0.1739, 0.9835], ["Te", 0.0014, 0.1704, 0.1196], ["Mo", 0.5067, 0.84, 0.0525], ["Te", 0.1701, 0.5059, 0.9862], ["Te", 0.169, 0.5037, 0.1205], ["Mo", 0.5038, 0.3392, 0.0528], ["Te", 0.1703, 0.0056, 0.9869], ["Te", 0.1663, 0.0061, 0.1208], ["Mo", 0.6705, 0.6724, 0.0516], ["Te", 0.3372, 0.34, 0.9854], ["Te", 0.337, 0.3392, 0.1206], ["Mo", 0.8396, 0.0049, 0.0499], ["Te", 0.503, 0.6725, 0.9847], ["Te", 0.5058, 0.6736, 0.12], ["Mo", 0.6704, 0.1726, 0.0518], ["Te", 0.3366, 0.8421, 0.9887], ["Te", 0.3391, 0.8405, 0.1209], ["Mo", 0.8371, 0.5051, 0.0524], ["Te", 0.5017, 0.1716, 0.9852], ["Te", 0.5067, 0.1756, 0.1211], ["Mo", 0.0023, 0.8376, 0.0528], ["Te", 0.6703, 0.5044, 0.9847], ["Te", 0.6708, 0.5066, 0.1196], ["Mo", 0.0022, 0.338, 0.0523], ["Te", 0.6706, 0.0056, 0.9836], ["Te", 0.6768, 0.0067, 0.117], ["O", 0.0178, 0.3075, 0.7162], ["Si", 0.5341, 0.9987, 0.8116], ["Si", 0.467, 0.6338, 0.4562], ["Ho", 0.6074, 0.2826, 0.7494], ["Si", 0.4621, 0.1918, 0.5187], ["O", 0.4111, 0.5174, 0.496], ["O", 0.1194, 0.8367, 0.5615], ["Ho", 0.2697, 0.155, 0.6981], ["Ho", 0.7813, 0.994, 0.3906], ["O", 0.0679, 0.3319, 0.5659], ["Si", 0.6972, 0.95, 0.6752], ["O", 0.3286, 0.0604, 0.5143], ["Si", 0.8302, 0.9049, 0.2628], ["Ho", 0.1391, 0.9096, 0.4766], ["Ho", 0.198, 0.4523, 0.5057], ["Si", 0.5742, 0.881, 0.5079], ["Si", 0.7519, 0.7298, 0.6514], ["O", 0.0431, 0.5206, 0.7687], ["O", 0.1719, 0.0507, 0.6175], ["O", 0.4698, 0.0162, 0.8617], ["O", 0.5667, 0.1892, 0.4839], ["O", 0.1822, 0.8085, 0.8038], ["Si", 0.8145, 0.2645, 0.3142], ["Ho", 0.1424, 0.2031, 0.58], ["O", 0.7454, 0.4256, 0.5148], ["Si", 0.081, 0.1304, 0.4635], ["Ho", 0.9814, 0.9068, 0.5772], ["O", 0.5137, 0.0996, 0.3952], ["O", 0.1726, 0.657, 0.3816], ["O", 0.9193, 0.808, 0.5035], ["O", 0.4309, 0.2736, 0.7465], ["Ho", 0.5574, 0.7572, 0.756], ["O", 0.7194, 0.9645, 0.5244], ["O", 0.5124, 0.3046, 0.3489], ["O", 0.9452, 0.3814, 0.5025], ["O", 0.5187, 0.0801, 0.7649], ["O", 0.2384, 0.6335, 0.5527], ["Si", 0.4994, 0.8608, 0.3283], ["O", 0.7924, 0.1989, 0.258], ["Si", 0.8575, 0.7648, 0.4469], ["Si", 0.3547, 0.7339, 0.5872], ["O", 0.3359, 0.5917, 0.3512], ["O", 0.5735, 0.7651, 0.4776], ["O", 0.1119, 0.7933, 0.3323], ["O", 0.5606, 0.5186, 0.5657], ["O", 0.8032, 0.6386, 0.329], ["Si", 0.7837, 0.5543, 0.8015], ["O", 0.3866, 0.2636, 0.2633], ["O", 0.944, 0.3173, 0.8303], ["Ho", 0.9387, 0.595, 0.3619], ["Si", 0.8659, 0.825, 0.8114], ["O", 0.4406, 0.8509, 0.792], ["O", 0.3185, 0.391, 0.5729], ["O", 0.1767, 0.0014, 0.8671], ["O", 0.8504, 0.4815, 0.8278], ["O", 0.7438, 0.9629, 0.2419], ["O", 0.996, 0.8683, 0.7782], ["O", 0.2459, 0.8883, 0.4169], ["O", 0.8256, 0.6828, 0.8322], ["O", 0.2937, 0.0261, 0.2267], ["O", 0.3933, 0.5966, 0.8151], ["O", 0.961, 0.1374, 0.4394], ["Ho", 0.9407, 0.4264, 0.6839], ["Si", 0.9343, 0.3261, 0.561], ["O", 0.8538, 0.1804, 0.349], ["Ho", 0.8547, 0.1552, 0.7769], ["O", 0.3379, 0.6412, 0.4462], ["O", 0.6924, 0.9903, 0.6182], ["O", 0.8906, 0.47, 0.4288], ["O", 0.6631, 0.5841, 0.6593], ["O", 0.6908, 0.811, 0.6751], ["O", 0.574, 0.8514, 0.3741], ["O", 0.9275, 0.4197, 0.6003], ["Si", 0.4358, 0.427, 0.5355], ["Ho", 0.2953, 0.9853, 0.592], ["O", 0.7522, 0.7504, 0.2547], ["O", 0.5005, 0.577, 0.409], ["O", 0.97, 0.6076, 0.5169], ["O", 0.7445, 0.8155, 0.785], ["Ho", 0.3955, 0.9221, 0.7123], ["O", 0.8899, 0.7825, 0.6791], ["O", 0.0723, 0.755, 0.7173], ["O", 0.3608, 0.8537, 0.336], ["O", 0.675, 0.2447, 0.3261], ["O", 0.4427, 0.3119, 0.5092], ["Si", 0.2272, 0.8095, 0.3676], ["O", 0.9239, 0.0537, 0.5869], ["Si", 0.9205, 0.4142, 0.7994], ["O", 0.87, 0.944, 0.3209], ["Si", 0.683, 0.0524, 0.2505], ["O", 0.589, 0.0005, 0.3016], ["O", 0.1209, 0.052, 0.424], ["O", 0.6338, 0.4572, 0.7976], ["O", 0.4794, 0.8206, 0.555], ["Si", 0.8791, 0.4739, 0.4898], ["Si", 0.9273, 0.679, 0.6982], ["O", 0.1764, 0.2716, 0.485], ["O", 0.1787, 0.0642, 0.3055], ["Si", 0.3056, 0.1107, 0.275], ["O", 0.4298, 0.3002, 0.6441], ["Si", 0.4795, 0.3708, 0.303], ["O", 0.0768, 0.0514, 0.5157], ["O", 0.3975, 0.4277, 0.3281], ["Ho", 0.4284, 0.4293, 0.78], ["Ho", 0.4668, 0.497, 0.6457], ["Ho", 0.4022, 0.9426, 0.2471], ["O", 0.9577, 0.9608, 0.2283], ["O", 0.2228, 0.2949, 0.7541], ["O", 0.1381, 0.4451, 0.4199], ["O", 0.5275, 0.9582, 0.473], ["O", 0.8376, 0.5865, 0.7431], ["Ho", 0.2767, 0.9015, 0.8747], ["O", 0.3136, 0.8206, 0.62], ["O", 0.7316, 0.1407, 0.4344], ["Si", 0.2679, 0.5966, 0.6743], ["O", 0.4621, 0.7841, 0.2732], ["O", 0.2599, 0.4639, 0.6878], ["O", 0.4904, 0.569, 0.7261], ["Si", 0.5107, 0.2283, 0.6383], ["O", 0.1331, 0.567, 0.6553], ["O", 0.6013, 0.4874, 0.2749], ["Si", 0.153, 0.3207, 0.7074], ["O", 0.7334, 0.6328, 0.4572], ["O", 0.1537, 0.2314, 0.6631], ["Si", 0.5881, 0.0981, 0.4465], ["O", 0.5606, 0.9038, 0.7006], ["O", 0.4195, 0.0918, 0.3056], ["O", 0.9135, 0.4087, 0.329], ["O", 0.5832, 0.659, 0.3214], ["O", 0.5013, 0.1883, 0.5782], ["Ho", 0.928, 0.3027, 0.4165], ["O", 0.848, 0.8724, 0.416], ["O", 0.6789, 0.0351, 0.8138], ["O", 0.3178, 0.6969, 0.72], ["Si", 0.5332, 0.1831, 0.3458], ["Si", 0.1193, 0.8596, 0.7625], ["Ho", 0.0705, 0.6418, 0.5881], ["Si", 0.4564, 0.5672, 0.3517], ["Ho", 0.032, 0.9281, 0.3576], ["O", 0.9169, 0.9301, 0.8564], ["O", 0.8151, 0.1876, 0.563], ["O", 0.7886, 0.7593, 0.5925], ["O", 0.9269, 0.5959, 0.6518], ["Si", 0.7943, 0.0488, 0.5735], ["O", 0.3801, 0.6494, 0.6299], ["Ho", 0.233, 0.6541, 0.7968], ["O", 0.8162, 0.3229, 0.7544], ["O", 0.3613, 0.5453, 0.2385], ["O", 0.2401, 0.6988, 0.8779], ["O", 0.4139, 0.0855, 0.6628], ["O", 0.5789, 0.0373, 0.2101], ["O", 0.2344, 0.9818, 0.7371], ["Si", 0.6926, 0.6351, 0.296], ["O", 0.8091, 0.0521, 0.708], ["Si", 0.2416, 0.5789, 0.3977], ["Ho", 0.7546, 0.6017, 0.5347], ["O", 0.6408, 0.2913, 0.6682], ["O", 0.9741, 0.7612, 0.4158], ["H", 0.3192, 0.4751, 0.2614], ["H", 0.0363, 0.0064, 0.2466], ["H", 0.4317, 0.539, 0.226], ["H", 0.422, 0.6931, 0.2675], ["H", 0.4083, 0.6235, 0.8498], ["H", 0.0052, 0.9573, 0.8641], ["H", 0.2244, 0.6432, 0.906], ["H", 0.2069, 0.0896, 0.8706]]}, "structure_after_r2scan": {"lattice_angstrom": [[12.271, 0.0, 0.0], [-6.135, 10.627, 0.0], [0.0, 0.0, 26.59]], "sites_fractional": [["Mo", 0.2362, 0.7246, 0.0504], ["Te", 0.9045, 0.3893, 0.9809], ["Te", 0.9061, 0.3902, 0.1181], ["Mo", 0.411, 0.0596, 0.052], ["Te", 0.0727, 0.725, 0.9817], ["Te", 0.0711, 0.7238, 0.1188], ["Mo", 0.2395, 0.2295, 0.049], ["Te", 0.9067, 0.8886, 0.9807], ["Te", 0.9054, 0.8899, 0.1174], ["Mo", 0.4116, 0.559, 0.0502], ["Te", 0.073, 0.2241, 0.9799], ["Te", 0.0723, 0.2227, 0.1177], ["Mo", 0.5715, 0.8873, 0.0509], ["Te", 0.2396, 0.5558, 0.9849], ["Te", 0.2375, 0.5544, 0.1161], ["Mo", 0.5704, 0.3863, 0.0502], ["Te", 0.243, 0.0578, 0.9849], ["Te", 0.2374, 0.0601, 0.1164], ["Mo", 0.7388, 0.7259, 0.0494], ["Te", 0.409, 0.3928, 0.9816], ["Te", 0.4067, 0.3908, 0.1181], ["Mo", 0.9118, 0.057, 0.0482], ["Te", 0.5735, 0.7252, 0.9815], ["Te", 0.5747, 0.7239, 0.1192], ["Mo", 0.7393, 0.2262, 0.05], ["Te", 0.4057, 0.8913, 0.984], ["Te", 0.4032, 0.8872, 0.1181], ["Mo", 0.9095, 0.557, 0.0496], ["Te", 0.5724, 0.2225, 0.982], ["Te", 0.5754, 0.2253, 0.1199], ["Mo", 0.0696, 0.8872, 0.05], ["Te", 0.739, 0.5556, 0.9831], ["Te", 0.7401, 0.5572, 0.1164], ["Mo", 0.0675, 0.3848, 0.0493], ["Te", 0.7393, 0.0563, 0.9829], ["Te", 0.7452, 0.0582, 0.1155], ["O", 0.9985, 0.3012, 0.7182], ["Si", 0.5029, 0.9968, 0.8112], ["Si", 0.4557, 0.6143, 0.4579], ["Ho", 0.5871, 0.2769, 0.7473], ["Si", 0.4335, 0.16, 0.5193], ["O", 0.397, 0.4927, 0.4954], ["O", 0.0891, 0.8141, 0.5688], ["Ho", 0.2468, 0.1444, 0.6983], ["Ho", 0.7768, 0.9804, 0.3934], ["O", 0.0582, 0.3207, 0.5699], ["Si", 0.6745, 0.9518, 0.6755], ["O", 0.3037, 0.0255, 0.5157], ["Si", 0.834, 0.8897, 0.2704], ["Ho", 0.1073, 0.86, 0.4808], ["Ho", 0.1853, 0.436, 0.5083], ["Si", 0.5602, 0.8646, 0.5097], ["Si", 0.7259, 0.7287, 0.6484], ["O", 0.024, 0.5177, 0.7678], ["O", 0.1484, 0.0343, 0.62], ["O", 0.4256, 0.0101, 0.8577], ["O", 0.5482, 0.1704, 0.4865], ["O", 0.15, 0.7963, 0.8034], ["Si", 0.8134, 0.2529, 0.3168], ["Ho", 0.1216, 0.1845, 0.5817], ["O", 0.8167, 0.487, 0.5255], ["Si", 0.0636, 0.1082, 0.4678], ["Ho", 0.9581, 0.8908, 0.58], ["O", 0.5065, 0.0874, 0.3963], ["O", 0.1667, 0.644, 0.385], ["O", 0.9003, 0.7769, 0.5071], ["O", 0.4137, 0.2726, 0.7418], ["Ho", 0.5233, 0.7447, 0.751], ["O", 0.7043, 0.9495, 0.527], ["O", 0.5064, 0.2904, 0.3485], ["O", 0.9633, 0.3933, 0.505], ["O", 0.492, 0.0753, 0.7621], ["O", 0.2267, 0.6146, 0.5556], ["Si", 0.4925, 0.8512, 0.3307], ["O", 0.7916, 0.1871, 0.261], ["Si", 0.8318, 0.7413, 0.4502], ["Si", 0.3405, 0.7214, 0.5887], ["O", 0.3241, 0.5732, 0.3526], ["O", 0.5571, 0.7436, 0.4829], ["O", 0.0956, 0.7653, 0.3311], ["O", 0.5353, 0.4819, 0.5676], ["O", 0.7829, 0.6083, 0.3315], ["Si", 0.7614, 0.5538, 0.7979], ["O", 0.3781, 0.2454, 0.2634], ["O", 0.9193, 0.3172, 0.8313], ["Ho", 0.9275, 0.5787, 0.3605], ["Si", 0.8341, 0.8206, 0.8054], ["O", 0.4176, 0.8488, 0.7898], ["O", 0.2964, 0.3752, 0.573], ["O", 0.1243, 0.979, 0.8668], ["O", 0.8324, 0.4868, 0.8254], ["O", 0.7505, 0.9522, 0.2511], ["O", 0.9662, 0.8599, 0.7738], ["O", 0.2137, 0.8771, 0.4118], ["O", 0.7962, 0.681, 0.8286], ["O", 0.2929, 0.007, 0.2273], ["O", 0.3736, 0.5937, 0.8122], ["O", 0.9483, 0.1224, 0.4425], ["Ho", 0.9285, 0.423, 0.6855], ["Si", 0.9285, 0.3199, 0.5615], ["O", 0.8513, 0.1693, 0.3526], ["Ho", 0.8265, 0.1506, 0.7814], ["O", 0.3283, 0.6242, 0.4482], ["O", 0.6822, 0.0043, 0.6193], ["O", 0.8908, 0.4624, 0.4287], ["O", 0.6377, 0.583, 0.6566], ["O", 0.6724, 0.8145, 0.6735], ["O", 0.5697, 0.843, 0.376], ["O", 0.9144, 0.4039, 0.6034], ["Si", 0.4105, 0.3981, 0.5359], ["Ho", 0.2671, 0.9651, 0.5947], ["O", 0.7506, 0.737, 0.2592], ["O", 0.4915, 0.5634, 0.4095], ["O", 0.0487, 0.6396, 0.4977], ["O", 0.7109, 0.8051, 0.7784], ["Ho", 0.3701, 0.9132, 0.7132], ["O", 0.8691, 0.7762, 0.6713], ["O", 0.0513, 0.7537, 0.7139], ["O", 0.3531, 0.8426, 0.3389], ["O", 0.6745, 0.2339, 0.3295], ["O", 0.411, 0.2787, 0.5102], ["Si", 0.2142, 0.7913, 0.367], ["O", 0.907, 0.0438, 0.5895], ["Si", 0.8996, 0.4146, 0.7989], ["O", 0.8741, 0.9246, 0.329], ["Si", 0.6862, 0.0392, 0.2535], ["O", 0.5836, 0.9893, 0.3025], ["O", 0.1026, 0.0282, 0.4294], ["O", 0.6126, 0.4515, 0.7935], ["O", 0.4661, 0.8107, 0.5575], ["Si", 0.9244, 0.5062, 0.4866], ["Si", 0.907, 0.6745, 0.6936], ["O", 0.1581, 0.2492, 0.4905], ["O", 0.1827, 0.0437, 0.3085], ["Si", 0.3062, 0.0928, 0.2752], ["O", 0.3983, 0.2802, 0.6412], ["Si", 0.4695, 0.3544, 0.3026], ["O", 0.0526, 0.0266, 0.5198], ["O", 0.3878, 0.41, 0.3292], ["Ho", 0.4092, 0.4227, 0.7787], ["Ho", 0.44, 0.478, 0.6454], ["Ho", 0.4114, 0.9337, 0.2448], ["O", 0.9615, 0.9434, 0.2365], ["O", 0.206, 0.2892, 0.7543], ["O", 0.1289, 0.4274, 0.4218], ["O", 0.517, 0.942, 0.4729], ["O", 0.8161, 0.5875, 0.7395], ["Ho", 0.2371, 0.8918, 0.8753], ["O", 0.293, 0.8057, 0.6194], ["O", 0.7232, 0.1324, 0.4376], ["Si", 0.2506, 0.5856, 0.6753], ["O", 0.4546, 0.7737, 0.2758], ["O", 0.236, 0.4486, 0.6848], ["O", 0.464, 0.5569, 0.7235], ["Si", 0.4812, 0.21, 0.6379], ["O", 0.1178, 0.5638, 0.6566], ["O", 0.5879, 0.4716, 0.2734], ["Si", 0.1306, 0.3085, 0.7079], ["O", 0.7054, 0.6115, 0.4625], ["O", 0.1264, 0.2137, 0.665], ["Si", 0.5782, 0.0844, 0.4483], ["O", 0.5328, 0.8975, 0.6972], ["O", 0.4254, 0.0808, 0.3037], ["O", 0.9113, 0.398, 0.3299], ["O", 0.5714, 0.6419, 0.3218], ["O", 0.4738, 0.1635, 0.579], ["Ho", 0.9188, 0.2877, 0.4202], ["O", 0.8178, 0.8529, 0.4272], ["O", 0.6499, 0.0441, 0.8178], ["O", 0.3015, 0.6839, 0.7219], ["Si", 0.531, 0.1714, 0.3465], ["Si", 0.092, 0.852, 0.7615], ["Ho", 0.0537, 0.6246, 0.586], ["Si", 0.4449, 0.5496, 0.3525], ["Ho", 0.0438, 0.9154, 0.3623], ["O", 0.8817, 0.934, 0.847], ["O", 0.8097, 0.1818, 0.5544], ["O", 0.7558, 0.7571, 0.589], ["O", 0.909, 0.5871, 0.6494], ["Si", 0.7812, 0.044, 0.5733], ["O", 0.3673, 0.6403, 0.6327], ["Ho", 0.2124, 0.6517, 0.7973], ["O", 0.7964, 0.3222, 0.7538], ["O", 0.3585, 0.5424, 0.2395], ["O", 0.2228, 0.7005, 0.8766], ["O", 0.3849, 0.0697, 0.6639], ["O", 0.5886, 0.0211, 0.2096], ["O", 0.2118, 0.9766, 0.74], ["Si", 0.6803, 0.616, 0.2972], ["O", 0.7777, 0.0505, 0.7125], ["Si", 0.2318, 0.5619, 0.3998], ["Ho", 0.726, 0.5925, 0.5399], ["O", 0.6118, 0.2783, 0.6671], ["O", 0.9463, 0.7388, 0.4169], ["H", 0.3121, 0.4684, 0.2601], ["H", 0.0411, 0.9931, 0.2537], ["H", 0.4264, 0.5338, 0.2255], ["H", 0.4172, 0.6831, 0.2687], ["H", 0.3947, 0.6185, 0.8469], ["H", 0.9671, 0.9565, 0.8584], ["H", 0.2386, 0.6599, 0.9045], ["H", 0.1608, 0.0688, 0.8687]]}, "definitions": "The barrier for holes is the channel's valence edge less the insulator's, and that for electrons is the insulator's conduction edge less the channel's. By our own rule, the glass's valence edge passes over one filled level for every 20 anions, which in oxides usually puts it 0.2 to 0.7 eV under the highest, and with nitrogen can put it further. Its conduction edge passes over up to as many empty levels that are spread over fewer than ten atoms.", "run_times": ["r²SCAN and HSE06 on the channel in our DFT code, 2 runs (3 to 12 atoms): 17 to 235 s each on 16 vCPUs (AMD EPYC, Intel Xeon).", "melt, quench and vibrations of the glass with PET-MAD, 6 runs (112 atoms): 2,403 to 2,603 s each on 4 vCPUs (AMD EPYC).", "r²SCAN relaxation of the glass in our DFT code, 6 runs (112 atoms): 119 to 552 s each on 16 vCPUs (AMD EPYC, Intel Xeon).", "levels of the glass in our DFT code, once with HSE06 and twice with dielectric-dependent PBE0, 6 runs (112 atoms): 223 to 451 s each on 16 vCPUs (AMD EPYC, Intel Xeon).", "melt and quench of the film with PET-MAD, 16 runs (166 atoms): 2,408 to 3,387 s each on 4 vCPUs (AMD EPYC).", "relaxation of the sheet on the film with PET-MAD and D3, 16 runs (202 atoms): 438 to 1,472 s each on 4 vCPUs (AMD EPYC).", "r²SCAN+rVV10 relaxation of the stack in our DFT code, 16 runs (202 atoms): 120 to 511 s each on 16 vCPUs (AMD EPYC, Intel Xeon)."]}